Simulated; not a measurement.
{"formula": "Ra2CePtO6", "space_group": "Fm-3m", "property": "spin–orbit splittings at the band edges", "method": {"name": "r²SCAN with spin–orbit coupling", "program": "dft", "known_error": "In our tests on 11 semiconductors with no atom heavier than tellurium, r²SCAN's split-off energies were typically 5% under the measured ones (in Carrier and Wei, arXiv:cond-mat/0403409), while its gaps are usually too narrow, and its spin splittings have had only one test against measurement (Sakano et al., arXiv:1205.3005)."}, "notes": ["The bands, and so the gap, were made self-consistent with spin–orbit coupling, with no atom moved.", "The crystal has an inversion, which with time reversal keeps every level twofold, so no band's spins are split.", "The remaining notes are on the crystal's structure and ground state.", "Nearly all the compounds of Ra from which the hull is built are copies of like elements' compounds, so a missing competing phase is likelier than usual.", "In our tests on compounds of Rh, Ir, Pd, Pt or Au with oxygen or a halogen, the gap in r²SCAN was typically 30 to 50% narrower than HSE06's, which may itself be too wide.", "With spin–orbit coupling a gap in r²SCAN is usually too narrow, so it needn't be nearer the real one than the gap without."], "structure": {"cell": {"a": 8.517}, "sites": [["Ra", "8c", 0.25, 0.25, 0.25], ["Ce", "4a", 0, 0, 0], ["Pt", "4b", 0.5, 0.5, 0.5], ["O", "24e", 0.2615, 0, 0]], "relaxed_in": "r²SCAN", "starting_structure": "a guess, made by putting other elements into another crystal's structure, with its cell estimated from like compounds, by learned potentials and a fit to DFT's volumes"}, "values": {"r²SCAN_gap_without_the_coupling_eV": 1.56, "r²SCAN_gap_with_the_coupling_eV": 1.32, "valence_top_at": "X", "conduction_bottom_at": "Γ", "valence_spin_splitting_meV": 0, "valence_spin_splitting_coefficient_α_eV_Å": 0, "conduction_spin_splitting_meV": 0, "conduction_spin_splitting_coefficient_α_eV_Å": 0}, "ground_state": {"method": "r²SCAN", "program": "dft", "energy_above_hull_meV_per_atom": 0, "magnetic_order": "none"}, "notes_on_the_results": {"notes": ["Without the coupling, neither edge is a threefold level that lies clear of the other bands, so no split-off energy is given."]}, "run_times": {"this_property": ["r²SCAN+SOC single point with band energies (10 atoms, 4×4×4 k-mesh, with a search for the band edges over many further k-points): 52 s on 16 vCPUs (Intel Xeon)."]}}